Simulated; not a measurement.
{"film": "amorphous In–Ga–Zn oxide (In:Ga:Zn = 5:1:6)", "defect": "an oxygen vacancy", "method": "Plane-wave PAW DFT in VASP 6.6.1, with the potentials In_d, Ga_d_GW, Zn, O and H, at 450 eV, in a periodic amorphous cell of about 72 metal atoms, made self-consistent at the one k-point (¼, ¼, ¼). Each run begins with a rough one in PBEsol, which in a charged cell gives a BRMIX warning, as it starts from neutral atoms. Every run is a single point at a structure that r²SCAN relaxed in our DFT code, in a cell that a learned potential had quenched. A defect's structure is a minimum from a search about one site. It needn't be the lowest there, nor its charge the stable one. The cell has one defect for about 100 O, and a uniform background cancels any charge. Its O are matched to the perfect film's by the least movement, which also names any vacant site, and a distance from the defect is from the nearest of that site and its H. r²SCAN and LAK are meta-GGAs, and HSE06 is a screened hybrid. A shift is a core electron's binding energy, as XPS sees it, less its element's mean in the perfect cell. An initial-state shift has no hole, and is that of the depth of r²SCAN's 1s level, for the metals too. A shift with the hole comes from the cost in total energy of taking an electron from one atom's O 1s, In 3d, Ga 2p or Zn 2p shell and out of the cell, while the valence electrons relax, without spin, and the atoms and the other core electrons are held. That cost less the 1s level's depth is set against its mean over eight O, or two atoms of that metal, drawn at random from the perfect cell, and the difference is added to the initial-state shift. A defect's cell is aligned with the perfect one on the levels of the half of the atoms that lie furthest from the defect. The atoms described are any hydroxyl's O, the nearest metal to any H on metal and, where electrons are trapped, the nearby metal or pair of metals whose spheres gain most s electrons in r²SCAN. Beside an H, those must also match the metals that hold the electrons in our DFT code. If that leaves no O or no metal, the most changed one is added, which is that within 4 Å whose 1s level the defect moves most, up or down. In, Ga and Zn count as bonded to O within 2.65, 2.35 and 2.5 Å, and to H within 2.45, 2.2 and 2.25, and H to O within 1.3.", "film's_making": "The film is modelled by 7 cubic, periodic and stoichiometric cells of 162 atoms, with no surface and no hydrogen of their own. A learned potential cooled each from a melt, at 10 K/ps from 1,900 to 700 K, at no pressure. 1 more of this film's cells was dropped for beginning to crystallise. r²SCAN relaxed the cells to zero pressure, though a cube keeps a shear stress of about 1 GPa, and aged them: it put a vacancy (neutral, and +2) or a proton at each O, or a hydride beside each metal atom, relaxed, undid that and relaxed again, and kept any form that was over 0.04 eV lower with no O–O or metal–metal bond. A wider search can still find lower ones. A sputtered or ALD film isn't made so, and its structure may differ.", "known_errors": "An initial-state shift can have the wrong sign beside a defect: in our first 450 or so defects, r²SCAN's hole added 0.4 to 1.0 eV at a hydroxyl, and took 0.3 to 1.0 eV from a metal with trapped electrons, 0.2 ± 0.1 from a hydride's metal and 0.1 ± 0.2 from an O beside a vacancy. Beside a charged defect that was alone, with no free carriers, the shifts would be roughly 0.2 eV higher for each positive charge and lower for each negative one, which can be 100% of them, and that isn't added. The few drawn atoms leave the zero of the shifts with a hole unsure by about 0.04 eV, or 8% of a shift of 0.5 eV. In five defects' cells, a cutoff of 600 eV or four k-points moved r²SCAN's shifts by at most 0.01 eV, or 2% of their mean size. Between gases, such shifts were within about 5% of those of PySCF with all electrons, though each metal had only two or three gases. No larger cell was tried, and no second code has repeated a film.", "lab_check": "Against hydroxyls' measured O 1s shifts in eight crystalline hydroxides and oxyhydroxides, r²SCAN's were 14% (0.16 eV) off on average, mostly too small, which passes our bar of 25%. LAK's and HSE06's were 12% off. In amorphous InGaZnO₄, ZnGa₂O₄ and ZnAl₂O₄, seven separations of O 1s from a metal's line, less the same in that metal's own oxide, were 92% (0.23 eV) off in r²SCAN, which misses that bar, though the sources themselves scatter by 0.1 to 0.3 eV. The shifts of metal–metal bonds in GaSe and InSe had the right sign and were 33% too small, but are too few for a test. No shift at a vacancy or a hydride was checked.", "series": "XPS shifts: oxygen vacancies in amorphous In–Ga–Zn oxide (In:Ga:Zn = 5:1:6)", "cell": {"name": "cell 5, site 148", "atoms_with_no_defect": "In30 Ga6 Zn36 O90", "side_Å": 12.78, "film's_density_g/cm³": 6.14}, "charge": "+2", "metals_about_the_vacant_site_in_the_perfect_film": "In2Zn2", "atoms_within_4_Å_of_the_defect_or_described_below,_by_their_numbers_in_this_cell,_xyz_in_Å": "the vacant site: 0.00 0.00 0.00; O 147: 1.38 0.35 0.97; Zn 68: 0.47 2.11 0.39; In 26: 1.94 -1.01 -0.48; Zn 38: 0.34 -0.49 2.48; In 19: -2.12 -0.37 -1.41; O 140: 0.49 2.30 -1.68; O 107: -0.75 0.07 -2.80; O 132: 0.90 -2.76 -0.49; O 148: -1.57 -0.15 2.52; O 151: 1.92 -0.45 -2.46; O 128: -3.20 0.43 0.17; O 91: -1.25 2.96 0.49; Ga 30: 0.93 1.05 -3.00; O 111: -2.03 -2.38 -1.14; O 122: 1.06 -2.32 2.44; Ga 31: 3.02 1.33 1.55; O 114: 2.15 2.92 0.77; O 152: 0.07 2.27 2.96; Ga 34: 0.73 -3.60 1.13; Zn 40: -2.98 2.18 1.11", "atoms": [{"line": "O 1s of atom 147", "is": "the most changed O within 4 Å", "neighbours_(and_how_many_O_each_metal_has)": "Ga at 2.00 Å (5 O), Zn at 2.01 Å (4 O), In at 2.06 Å (4 O), Zn at 2.06 Å (4 O)", "from_the_defect_Å": 1.72, "in_the_perfect_film": "Ga at 1.84 Å (5 O), Zn at 1.99 Å (5 O), Zn at 2.06 Å (5 O), In at 2.11 Å (5 O)", "moved_from_there_Å": 1.08, "initial-state_shift_in_r²SCAN_eV": 1.18, "of_which_the_change_from_the_perfect_film_eV": 0.99, "shift_with_the_hole_eV": {"r²SCAN": 1.24, "LAK": 1.26, "HSE06": 1.28}}, {"line": "In 3d of atom 26", "is": "the most changed metal within 4 Å", "neighbours": "O at 2.04, 2.04, 2.06 and 2.06 Å; nearest metal Ga at 3.16 Å", "from_the_defect_Å": 2.24, "in_the_perfect_film": "O at 2.07, 2.11, 2.12, 2.12 and 2.14 Å; nearest metal Zn at 3.13 Å", "moved_from_there_Å": 0.15, "initial-state_shift_in_r²SCAN_eV": 0.62, "of_which_the_change_from_the_perfect_film_eV": 0.41, "shift_with_the_hole_eV": {"r²SCAN": 0.67, "LAK": 0.66, "HSE06": 0.76}}], "other_atoms_within_4_Å": {"columns": "the atom (and its neighbours), its distance from the defect in Å, its initial-state shift in r²SCAN, and the change in that from the perfect film, in eV", "rows": ["Zn 68 (4 O) 2.20 0.09 0.17", "Zn 38 (4 O, was 5 O) 2.55 0.21 0.18", "In 19 (4 O) 2.57 0.26 0.35", "O 140 (InGaZn2) 2.89 0.38 -0.11", "O 107 (In2Ga, was In3) 2.90 0.03 0.55", "O 132 (In2Ga) 2.95 0.49 0.20", "O 148 (InGaZn) 2.98 0.41 0.14", "O 151 (InGa2) 3.16 0.65 -0.22", "O 128 (In3Zn) 3.24 0.35 -0.01", "O 91 (In2Zn2) 3.25 0.19 0.15", "Ga 30 (5 O, was 4 O) 3.31 0.19 -0.20", "O 111 (InZn2) 3.33 -0.31 0.13", "O 122 (InGaZn2) 3.53 0.58 0.57", "Ga 31 (5 O) 3.65 -0.20 0.14", "O 114 (GaZn3) 3.71 -0.45 -0.19", "O 152 (InGaZn) 3.73 -0.08 0.05", "Ga 34 (4 O) 3.84 0.20 0.23", "Zn 40 (4 O) 3.86 0.15 0.02"]}, "initial-state_shifts_in_r²SCAN_of_the_cell's_89_O": {"mean_change_from_the_perfect_film_of_the_12_within_4_Å_eV": 0.19, "greatest_eV": {"here": 1.2, "at_the_same_sites_in_the_perfect_film": 0.97}, "number_over_+0.8_eV": {"here": 2, "at_the_same_sites_in_the_perfect_film": 3}}, "rough_addition_to_the_shifts_beside_the_defect_if_it_were_alone,_with_no_background_or_free_carriers,_as_a_point_charge_in_the_film's_calculated_static_permittivity_eV": 0.39, "mean_seconds_for_one_hole_on_16_vCPUs,_with_the_last_two_starting_from_r²SCAN's_orbitals": {"the start in PBEsol": 313, "r²SCAN": 534, "LAK": 651, "HSE06": 2992}, "run_times": ["r²SCAN ground state, with core levels and field gradients, in VASP, 2 runs (161 to 162 atoms): 504 to 607 s each on 16 vCPUs (Intel Xeon).", "single points with a core hole in r²SCAN, then LAK, then HSE06, in VASP, 2 runs (161 atoms): 4,084 to 4,899 s each on 16 vCPUs (AMD EPYC).", "LAK ground state, with core levels and field gradients, in VASP (161 atoms): 930 s on 16 vCPUs (AMD EPYC).", "HSE06 ground state, with core levels and field gradients, in VASP (161 atoms): 3,013 s on 16 vCPUs (AMD EPYC)."]}